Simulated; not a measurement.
{"formula": "Sc2NiPtBi2", "space_group": "Pm", "property": "electric field gradients and quadrupole couplings", "method": {"name": "r²SCAN", "program": "our DFT code", "known_error": "In our tests on 74 crystals, 83 quadrupole couplings of various elements lay typically 10% from the measured ones, and within 25% four times in five, though small ones can be far off."}, "notes": ["The gradients are for atoms at rest. Vzz is the tensor's principal value of largest size. A coupling is the size of eQVzz/h, for the isotope's tabulated quadrupole moment Q (Stone, IAEA, INDC(NDS)-0833, 2021, and for Bi arXiv:2503.19488). A site's number counts its element's sites in the structure's order. The gradients are calculated with harder PAW data than usual, which can change the gradients at elements other than Bi by about a tenth.", "Spin–orbit coupling is left out, which can move the gradients at and beside Pt and Bi. In our tests it moved some heavy elements' by next to nothing, and Bi's in Bi₂Se₃ by over half.", "The gradient at Ni1, Ni2, Ni3 and Ni4 is less sure than the known error says. In our repeats of gradients over 0.3 × 10²¹ V/m² that passed our other checks, our DFT code's and VASP's sizes differed by over a quarter at 17 of 48 sites of Ni and 12 of 44 of Ir, against 4% of all others.", "The remaining notes are on the crystal's structure and ground state.", "Without spin–orbit coupling, the gap in r²SCAN of a compound of Pb, Bi or Po can be far wider than the real one, as it is in PbTe and Bi₂Te₃.", "With spin–orbit coupling a gap in r²SCAN is usually too narrow, so it needn't be nearer the real one than the gap without."], "caution": "Some of these results are doubtful; see the notes after them.", "values": {"sites": {"Sc1": {"Vzz_1e21_V_per_m2": 0.21, "asymmetry": 0.21, "isotope": "45Sc", "quadrupole_coupling_size_MHz": 1.12, "highest_NQR_line_MHz": 0.239}, "Sc2": {"Vzz_1e21_V_per_m2": 1.31, "asymmetry": 0.78, "isotope": "45Sc", "quadrupole_coupling_size_MHz": 6.96, "highest_NQR_line_MHz": 1.39}, "Sc3": {"Vzz_1e21_V_per_m2": 0.95, "asymmetry": 0.64, "isotope": "45Sc", "quadrupole_coupling_size_MHz": 5.06, "highest_NQR_line_MHz": 1.04}, "Sc4": {"Vzz_1e21_V_per_m2": 0.81, "asymmetry": 0.35, "isotope": "45Sc", "quadrupole_coupling_size_MHz": 4.3, "highest_NQR_line_MHz": 0.911}, "Sc5": {"Vzz_1e21_V_per_m2": 0.91, "asymmetry": 0.27, "isotope": "45Sc", "quadrupole_coupling_size_MHz": 4.84, "highest_NQR_line_MHz": 1.03}, "Sc6": {"Vzz_1e21_V_per_m2": -1.07, "asymmetry": 0.03, "isotope": "45Sc", "quadrupole_coupling_size_MHz": 5.72, "highest_NQR_line_MHz": 1.23}, "Sc7": {"Vzz_1e21_V_per_m2": -1.19, "asymmetry": 0.84, "isotope": "45Sc", "quadrupole_coupling_size_MHz": 6.32, "highest_NQR_line_MHz": 1.25}, "Sc8": {"Vzz_1e21_V_per_m2": 1.04, "asymmetry": 0.9, "isotope": "45Sc", "quadrupole_coupling_size_MHz": 5.55, "highest_NQR_line_MHz": 1.08}, "Ni1": {"Vzz_1e21_V_per_m2": -0.32, "asymmetry": 0.16, "isotope": "61Ni", "quadrupole_coupling_size_MHz": 1.27, "highest_NQR_line_MHz": 0.636}, "Ni2": {"Vzz_1e21_V_per_m2": -0.63, "asymmetry": 0.03, "isotope": "61Ni", "quadrupole_coupling_size_MHz": 2.45, "highest_NQR_line_MHz": 1.23}, "Ni3": {"Vzz_1e21_V_per_m2": -0.3, "asymmetry": 0.62, "isotope": "61Ni", "quadrupole_coupling_size_MHz": 1.17, "highest_NQR_line_MHz": 0.622}, "Ni4": {"Vzz_1e21_V_per_m2": -0.73, "asymmetry": 0.17, "isotope": "61Ni", "quadrupole_coupling_size_MHz": 2.86, "highest_NQR_line_MHz": 1.44}, "Pt1": {"Vzz_1e21_V_per_m2": null}, "Pt2": {"Vzz_1e21_V_per_m2": null}, "Pt3": {"Vzz_1e21_V_per_m2": null}, "Pt4": {"Vzz_1e21_V_per_m2": null}, "Bi1": {"Vzz_1e21_V_per_m2": -6.28, "asymmetry": 0.0, "Vzz_axis": "towards a neighbouring Ni", "isotope": "209Bi", "quadrupole_coupling_size_MHz": 64.0, "highest_NQR_line_MHz": 10.7}, "Bi2": {"Vzz_1e21_V_per_m2": 8.3, "asymmetry": 0.08, "Vzz_axis": "towards a neighbouring Pt", "isotope": "209Bi", "quadrupole_coupling_size_MHz": 84.7, "highest_NQR_line_MHz": 14.1}, "Bi3": {"Vzz_1e21_V_per_m2": -13.2, "asymmetry": 0.78, "Vzz_axis": "at 26° to its shortest bond (to Ni)", "isotope": "209Bi", "quadrupole_coupling_size_MHz": 135, "highest_NQR_line_MHz": 21.4}, "Bi4": {"Vzz_1e21_V_per_m2": -11.3, "asymmetry": 0.81, "Vzz_axis": "at 30° to its shortest bond (to Ni)", "isotope": "209Bi", "quadrupole_coupling_size_MHz": 116, "highest_NQR_line_MHz": 18.2}, "Bi5": {"Vzz_1e21_V_per_m2": 12.2, "asymmetry": 0.17, "Vzz_axis": "towards a neighbouring Pt", "isotope": "209Bi", "quadrupole_coupling_size_MHz": 125, "highest_NQR_line_MHz": 20.7}, "Bi6": {"Vzz_1e21_V_per_m2": -11.4, "asymmetry": 0.79, "Vzz_axis": "along b", "isotope": "209Bi", "quadrupole_coupling_size_MHz": 116, "highest_NQR_line_MHz": 18.3}, "Bi7": {"Vzz_1e21_V_per_m2": 4.26, "asymmetry": 0.33, "Vzz_axis": "towards a neighbouring Pt", "isotope": "209Bi", "quadrupole_coupling_size_MHz": 43.4, "highest_NQR_line_MHz": 7.17}, "Bi8": {"Vzz_1e21_V_per_m2": 10.8, "asymmetry": 0.07, "Vzz_axis": "towards a neighbouring Pt", "isotope": "209Bi", "quadrupole_coupling_size_MHz": 110, "highest_NQR_line_MHz": 18.4}}}, "structure": {"cell": {"a": 7.795, "b": 4.49, "c": 14.906, "beta": 99.88}, "sites": [["Sc", "1a", 0, 0, 0], ["Sc", "1a", 0.2473, 0, 0.7526], ["Sc", "1a", 0.4954, 0, 0.5019], ["Sc", "1a", 0.7461, 0, 0.2442], ["Sc", "1b", 0.2431, 0.5, 0.2443], ["Sc", "1b", 0.4963, 0.5, 1.0003], ["Sc", "1b", 0.7489, 0.5, 0.7519], ["Sc", "1b", 0.9966, 0.5, 0.5012], ["Ni", "1a", 0.1835, 0, 0.5643], ["Ni", "1a", 0.685, 0, 0.0607], ["Ni", "1a", 0.9371, 0, 0.8148], ["Ni", "1b", 0.1838, 0.5, 0.0601], ["Pt", "1a", 0.4311, 0, 0.3089], ["Pt", "1b", 0.4346, 0.5, 0.8139], ["Pt", "1b", 0.6844, 0.5, 0.5647], ["Pt", "1b", 0.934, 0.5, 0.3093], ["Bi", "1a", 0.1231, 0, 0.3813], ["Bi", "1a", 0.3696, 0, 0.1166], ["Bi", "1a", 0.6359, 0, 0.8792], ["Bi", "1a", 0.8852, 0, 0.6314], ["Bi", "1b", 0.1124, 0.5, 0.8772], ["Bi", "1b", 0.3587, 0.5, 0.6224], ["Bi", "1b", 0.6209, 0.5, 0.3742], ["Bi", "1b", 0.8697, 0.5, 0.1167]], "relaxed_in": "r²SCAN", "starting_structure": "a calculated one from the Open Quantum Materials Database"}, "ground_state": {"method": "r²SCAN", "program": "our DFT code", "energy_above_hull_meV_per_atom": 12, "magnetic_order": "none"}, "notes_on_the_results": {"notes": ["In 10²¹ V/m², Vzz comes out as +2.86 (asymmetry 0.47) at Pt1, −0.63 (asymmetry 0.89) at Pt2, +0.6 (asymmetry 0.23) at Pt3 and +1.85 (asymmetry 0.50) at Pt4. That isn't given as a value, since it's what is left of large parts that cancel, on which our codes have disagreed.", "By Löwdin's projections, Bi3's p orbital along the axis of Vzz holds 1.31 electrons, and the two across it 1.27 each on average; Bi5's p orbital along the axis of Vzz holds 1.27 electrons, and the two across it 1.31 each on average; Bi6's p orbital along the axis of Vzz holds 1.31 electrons, and the two across it 1.27 each on average. These counts move charge from anions to cations, so they compare only between sites with like neighbours, and to about 0.03 electron. In our tests an imbalance of under 0.2 electron followed the gradient poorly.", "Where the asymmetry is near 1, Vzz's sign and axis say little."]}, "run_times": {"this_property": ["Our DFT code, r²SCAN single point with electric field gradients (24 atoms, 84 k-points, 800 eV cutoff): 3.3 min on 16 vCPUs (Intel Xeon).", "Our DFT code, r²SCAN single point (24 atoms, 84 k-points): 1.8 min on 16 vCPUs (Intel Xeon).", "Together these used 82 vCPU-minutes."]}}